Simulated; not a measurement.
{"formula": "Ti(IO3)4", "space_group": "P-1", "property": "relaxed structure and formation energy", "method": {"name": "r²SCAN+rVV10", "program": "our DFT code", "known_error": "On layered crystals in our tests, it missed measured formation enthalpies by 0.08 eV per atom and volumes by 1.9% on average. Its competing phases and elements may have used any of our builds. Put on one zero, their energies agreed within 0.13 meV per atom in nine of ten, but about one magnetic run in fifty ended in another state."}, "notes": ["A learned potential took the relaxation's first steps, and DFT finished it. No distortion of lower symmetry was looked for, except any that an order of spins or orbitals brings, so the crystal may be unstable against one.", "The values with spin–orbit coupling rest on a further run, with no atom moved. All the others leave it out. In our tests on six compounds, our DFT code and VASP differed by 0.01 eV per atom on average in the coupling's effect on the formation energy.", "The hull is built from a list of measured and predicted phases of these elements, in the same method. Most of those were relaxed by a learned potential and then loosely by DFT, which in a few left the potential's cell as it was.", "In our tests the cohesive energies of 22 transition metals missed by 0.4 eV per atom on average, and a compound carries its elements' errors in proportion.", "A label such as I1 counts that element's sites, in the structure's order.", "The formation energy is relative to ω-Ti (lower in r²SCAN+rVV10 than its usual form), solid I₂ and O₂ molecules.", "Our list of phases has no other structure of this formula, so none was compared.", "The gap in r²SCAN+rVV10 is typically 20 to 30% too narrow, by our tests."], "values": {"formation_energy_eV_per_atom": -0.845, "energy_above_hull_meV_per_atom": 0, "cohesive_energy_eV_per_atom": 3.49, "band_gap_eV": 2.76, "gap_is_direct": false, "least_direct_gap_eV": 2.84, "density_g_per_cm3": 5.03, "volume_Å3_per_atom": 14.52, "magnetic_order": "none", "formation_energy_with_spin_orbit_eV_per_atom": -0.83, "band_gap_with_spin_orbit_eV": 2.72, "least_direct_gap_with_spin_orbit_eV": 2.8, "dimensions_of_bonding": 3, "is_polar": false, "nearest_neighbours_Å": {"I–O": 1.78, "Ti–O": 1.92}, "neighbours": {"Ti": "6 O (2 at 1.92, 2 at 1.95 and 2 at 1.98 Å) [TiO₆ octahedron]", "I1 and I2": "4 O (3 at 1.78 to 1.87 and 1 at 2.45 to 2.47 Å) [IO₃ trigonal pyramid]", "O1, O3 and O4": "1 I at 1.84 to 1.87 Å and 1 Ti at 1.92 to 1.98 Å (I–O–Ti 124 to 162°)", "O2": "3 I (1 at 1.84, 1 at 2.45 and 1 at 2.47 Å)", "O5 and O6": "1 I at 1.78 to 1.79 Å"}, "lowest_mixture_of_other_formulas": [{"formula": "TiO(IO3)2", "space_group": "Cmc2_1", "share_of_atoms": 0.588, "formation_energy_eV_per_atom": -1.217, "structure_is_from": "the Materials Project"}, {"formula": "I2O5", "space_group": "P2_1/c", "share_of_atoms": 0.412, "formation_energy_eV_per_atom": -0.289, "structure_is_from": "the Materials Project"}], "energy_above_that_mixture_meV_per_atom": -10}, "measured": ["Measured on Ti(IO3)4 (phase not stated): density 4.08 g/cm³ (305 K, pycnometry)."], "structure": {"cell": {"a": 5.387, "b": 6.644, "c": 7.363, "alpha": 88.67, "beta": 74.14, "gamma": 77.03}, "sites": [["Ti", "1a", 0, 0, 0], ["I", "2i", 0.0836, 0.3094, 0.323], ["I", "2i", 0.4813, 0.2691, 0.773], ["O", "2i", 0.0536, 0.7309, 0.8767], ["O", "2i", 0.138, 0.4322, 0.6178], ["O", "2i", 0.2363, 0.89, 0.1492], ["O", "2i", 0.3035, 0.0588, 0.8007], ["O", "2i", 0.3445, 0.7846, 0.4702], ["O", "2i", 0.3651, 0.3947, 0.1794]], "relaxed_in": "r²SCAN+rVV10", "before_relaxation": {"source": "a calculated one from the Open Quantum Materials Database", "space_group": "P-1", "cell": {"a": 5.358, "b": 6.61, "c": 7.392, "alpha": 89.69, "beta": 74.19, "gamma": 76.98}, "sites": [["Ti", "1a", 0, 0, 0], ["I", "2i", 0.0807, 0.3084, 0.3237], ["I", "2i", 0.4795, 0.2703, 0.7709], ["O", "2i", 0.0681, 0.7236, 0.8751], ["O", "2i", 0.1554, 0.4305, 0.6052], ["O", "2i", 0.256, 0.9062, 0.1397], ["O", "2i", 0.2862, 0.0666, 0.7901], ["O", "2i", 0.3256, 0.7977, 0.4699], ["O", "2i", 0.356, 0.4048, 0.1776]]}}, "notes_on_the_results": {"notes": ["Through its 6 O, Ti shares corners with 6 I. Through its 4 O, I1 shares an edge with 1 I, and corners with 1 Ti and 2 I (I–O–I 126°). Through its 4 O, I2 shares corners with 2 Ti and 2 I (I–O–I 126°).", "The strongest bonds, judged by their lengths, form a three-dimensional network, which would be layers without the I–O bonds of 2.47 Å or more.", "No moments survive from a start with parallel spins.", "The band gap is indirect, from a point near k = (0.31, 0.25, 0.51) to the zone-boundary point k = (0, 0.5, −0.5). The least direct gap lies at the zone-boundary point k = (0, 0.5, −0.5). Here k is in the reciprocal axes of the conventional cell."]}, "run_times": {"relaxation_and_ground_state": ["The learned potential PET-MAD, first guess at the structure, which DFT may not use (17 atoms): 10 s on 4 vCPUs (AMD EPYC).", "Our DFT code, r²SCAN+rVV10 single point, 2 runs (17 atoms): 4 s (45 k-points, spin-polarised) and 16 s (175 k-points) on 16 vCPUs.", "Our DFT code, r²SCAN+rVV10 single point (17 atoms, 32 k-points): 10 s on 4 vCPUs (Intel Xeon).", "Our DFT code, r²SCAN+rVV10 relaxation (17 atoms, 45 k-points, 13 steps): 12 s on 16 vCPUs (AMD EPYC).", "Our DFT code, r²SCAN+rVV10 single point with band energies, 3 runs (17 atoms, 45 k-points): from 5 s (bands at 15 k-points) to 15 s (bands at 156 k-points) on 16 vCPUs, summing to 28 s.", "Our DFT code, r²SCAN+rVV10+SOC single point with band energies (17 atoms, 32 k-points, bands at 14 k-points): 24 s on 16 vCPUs (Intel Xeon).", "Together these used 24 vCPU-minutes."]}}